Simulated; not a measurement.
{"formula": "Rb2LiPaTe4", "space_group": "P2/m", "property": "refractive index and optical absorption", "method": {"name": "r²SCAN+rVV10 by independent particles, moved to HSE06's gap, without excitons, local fields, phonons or spin–orbit coupling", "program": "dft", "known_error": "In our tests on 54 crystals with direct gaps over 1.2 eV, it missed the refractive index measured below the gap by 3% on average, while Abbe numbers were about a quarter too high, and absorption near the edge was often only half the measured."}, "notes": ["If p, d or f levels of Pa and Te form a band edge, spin–orbit coupling mixes them, which can brighten a weak or forbidden transition, though not one that parity forbids, and can shrink the spread between polarisations. r²SCAN+rVV10 misplaces the f levels of Pa, so the transitions from or to them are unreliable.", "The onsets share the error of HSE06's gap. In our three tests on gaps that end in an empty f level, HSE06 without spin–orbit coupling lay 0 to 1.1 eV above the measured optical gap.", "Coordinates of k are in the reciprocal axes of the conventional cell.", "The remaining notes are on the crystal's structure and ground state.", "Few compounds of Pa have been made, so a missing competing phase is likelier than usual.", "Without spin–orbit coupling, a narrow gap in r²SCAN+rVV10 of a compound of Sb, Te, Hg or Tl can be too wide as well as too narrow.", "With spin–orbit coupling a gap in r²SCAN+rVV10 is usually too narrow, so it needn't be nearer the real one than the gap without."], "caution": "Some of these results are doubtful; see the notes after them.", "values": {"refractive_index_at_long_wavelengths": 2.53, "electronic_permittivity": 6.41, "refractive_index_at_589_nm": 2.87, "refractive_index_at_589_nm_by_polarisation": {"along b": 2.54, "nearly perpendicular to the ab plane": 2.71, "at 8° from a": 3.34}, "birefringence_at_long_wavelengths": 0.312, "birefringence_at_589_nm": 0.802, "abbe_number": null, "onset_of_direct_absorption_at_1_per_μm_eV": 1.78, "onset_above_band_gap_eV": 0.14, "onset_of_direct_absorption_at_10_per_μm_eV": 2.02, "direct_absorption_at_589_nm_per_μm": 9.5, "efficiency_of_an_ideal_solar_cell_0.5_μm_thick_by_direct_absorption_percent": 25.7}, "structure": {"cell": {"a": 7.607, "b": 4.568, "c": 8.72, "beta": 107.26}, "sites": [["Rb", "1a", 0, 0, 0], ["Rb", "1e", 0.5, 0.5, 0], ["Li", "1f", 0, 0.5, 0.5], ["Pa", "1g", 0.5, 0, 0.5], ["Te", "2m", 0.2459, 0, 0.6949], ["Te", "2n", 0.2715, 0.5, 0.3039]], "relaxed_in": "r²SCAN+rVV10", "starting_structure": "a calculated one from the Alexandria database"}, "ground_state": {"method": "r²SCAN+rVV10", "program": "dft", "energy_above_hull_meV_per_atom": 40, "magnetic_order": "none"}, "notes_on_the_results": {"notes": ["Every transition is moved up by 0.67 eV, which makes the least direct gap 1.66 eV, as in HSE06. That is also its band gap, to within 0.02 eV.", "The transition across r²SCAN+rVV10's least direct gap, at the zone-boundary point k = (0.5, 0.5, 0), is weak: its Kane energy 2|p|²/m is 0.03 eV, as a mean over polarisations. That is summed over the 2 transitions within about 0.03 eV of the lowest. The first transition at that point whose mean Kane energy is 1 eV or more lies 2.79 eV higher.", "Some polarisation reaches 1 per μm at 1.71 eV, and at 1.98 eV all of them do, a spread of 0.27 eV. The first polarisation lies at 4° from a and the last nearly perpendicular to the ab plane, 90° apart.", "Up to 9 eV, the mean ε₂, smoothed by 0.1 eV, has peaks of 4.6 at 2.7 eV, 7.0 at 4.2 eV and 7.1 at 7.3 eV.", "Light of 589 nm lies above the direct gap, so the index there is the real part of a complex one, which we haven't tested and which can change fast with the wavelength. The mean index doesn't rise from 656 nm to 486, where it is 3.17 and 2.96, so it has no Abbe number.", "Sunlight (AM1.5G) offers 24.4 mA/cm² above the band gap of 1.64 eV, of which a film 500 nm thick on a mirror, with no reflection at its front, absorbs 20.8. With only the radiative loss of a perfect absorber with that gap, a film's efficiency would be 25.7%.", "Spin–orbit coupling, which is left out, narrows the least direct gap by 0.18 eV, and may move the onsets by as much. The absorption at 589 nm could then be much stronger."]}, "run_times": {"this_property": ["HSE06 single point with band energies (8 atoms, 50 k-points, bands at 8 k-points): 4.0 min on 16 vCPUs (Intel Xeon).", "r²SCAN+rVV10 single point with independent-particle optics (8 atoms, 120 k-points, 60-point k-mesh for the optics, 111 bands, k·p interpolation between the k-points): 1.7 min on 4 vCPUs (Intel Xeon).", "r²SCAN+rVV10 single point with independent-particle optics (8 atoms, 120 k-points, 1 k-point for the optics, 27 empty bands): 57 s on 4 vCPUs (Intel Xeon).", "Together these used 75 vCPU-minutes."]}}